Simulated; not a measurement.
{"formula": "RbGdCuS3", "space_group": "Cmcm", "property": "Bader charges", "method": {"name": "r²SCAN+rVV10, with Bader's analysis of the density", "program": "our DFT code", "known_error": "In our tests on over 100 crystals, our DFT code's and VASP's mean charges of an element differed by 0.01 e in the median, and by about 0.3 e at most, in perchlorates, where our DFT code's match a calculation with all the electrons."}, "notes": ["A Bader charge is not an oxidation state: in a salt it's usually smaller, and in an alloy it also counts how the atoms share the space.", "Our own script averages the atoms' charges, and gives any maximum of the density on a bond between two like atoms of a non-metal or metalloid to those atoms.", "Electrons between the atoms, as in an electride, count as an atom's unless the density has a maximum there.", "The remaining notes are on the crystal's structure and ground state.", "r²SCAN+rVV10 can give a metal moments that are too large, or that the real one lacks, and can choose the wrong order."], "caution": "The crystal's structure or ground state is in some doubt; see the notes after the results.", "values": {"mean_charges_e": {"Rb": 0.83, "Gd": 1.9, "Cu": 0.59, "S": -1.1}, "mean_basin_volumes_Å3": {"Rb": 26.9, "Gd": 16.2, "Cu": 13.1, "S": 30.7}}, "structure": {"cell": {"a": 3.997, "b": 13.959, "c": 10.638}, "sites": [["Rb", "4c", 0, 0.2637, 0.25], ["Gd", "4a", 0, 0, 0], ["Cu", "4c", 0, 0.547, 0.25], ["S", "4c", 0, 0.9575, 0.25], ["S", "8f", 0, 0.374, 0.5627]], "relaxed_in": "r²SCAN+rVV10", "starting_structure": "a calculated one from the Open Quantum Materials Database"}, "ground_state": {"method": "r²SCAN+rVV10", "program": "our DFT code", "energy_above_hull_meV_per_atom": 61, "magnetic_order": "antiferromagnetic", "kind_of_order_is_decided_in_this_method": false}, "notes_on_the_results": {"notes": ["The remaining notes are on the crystal's structure and ground state.", "The magnetic order is undecided, since the lowest states are too close to rank with confidence."]}, "run_times": {"this_property": ["Our DFT code, r²SCAN+rVV10 single point with Bader charges (24 atoms, 162 k-points, spin-polarised): 2.0 min on 16 vCPUs (Intel Xeon)."]}}